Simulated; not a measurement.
{"formula": "La3Cu2Sn2", "space_group": "Immm", "property": "Mössbauer parameters", "of": {"nucleus": "119Sn"}, "method": {"name": "r²SCAN", "program": "dft", "known_error": "In our tests its isomer shifts missed 27 measured ones by 0.12 mm/s on average, and its splittings were typically a quarter off, and too large for tin(II)."}, "notes": ["The parameters are for atoms at rest. Velocities are for the γ ray of 23.87 keV. The splitting has the sign of eQVzz, for the excited level's tabulated quadrupole moment Q of −132 mb (Stone, IAEA, INDC(NDS)-0833, 2021).", "The hyperfine field rests on the calculated magnetic order, leaves out its orbital and dipolar parts, and isn't given as a value. At Sb in Pd₂MnSb it was 15% too large (Phys. Rev. C 13, OSTI 7362589).", "The isomer shift is against CaSnO₃ or SnO₂, from the density at the nucleus by a straight line that is fitted to the measured shifts of 27 sites. How well it ranks similar crystals hasn't been tested.", "Spin–orbit coupling is left out, which can move the gradients at and beside Sn. In our tests it moved some heavy elements' by next to nothing, and Bi's in Bi₂Se₃ by over half.", "The gradients are those of the magnetic state, whose order, uneven filling of the orbitals or slight distortion can give a site a gradient or an asymmetry that the structure's symmetry forbids."], "caution": "The crystal's structure or ground state is in some doubt; see the notes after the results.", "values": {"sites": {"Sn": {"isomer_shift_mm_per_s": 1.8, "quadrupole_splitting_mm_per_s": 0.42, "Vzz_1e21_V_per_m2": -4.85, "asymmetry": 0.47, "Vzz_axis": "along a", "contact_hyperfine_field_T": null}}}, "structure": {"cell": {"a": 4.463, "b": 4.538, "c": 19.081}, "sites": [["La", "2a", 0, 0, 0], ["La", "4j", 0.5, 0, 0.3185], ["Cu", "4i", 0, 0, 0.4371], ["Sn", "4j", 0.5, 0, 0.1379]], "relaxed_in": "r²SCAN", "starting_structure": "a calculated one from the Alexandria database"}, "ground_state": {"method": "r²SCAN", "program": "dft", "energy_above_hull_meV_per_atom": 58, "magnetic_order": "ferromagnetic", "kind_of_order_is_decided_in_this_method": false}, "notes_on_the_results": {"notes": ["At Sn the calculation gives a contact hyperfine field of −3.8 T, counted as positive along the crystal's net spin moment.", "By Löwdin's projections, Sn's valence shell holds 1.39 s and 3.32 p electrons, of which the p orbital along the axis of Vzz holds 1.11 electrons, and the two across it 1.10 each on average. These counts move charge from anions to cations, so they compare only between sites with like neighbours, and to about 0.03 electron. In our tests an imbalance of under 0.2 electron followed the gradient poorly. In a few test crystals an s electron was worth about +3.6 mm/s of shift, and a p electron −0.4.", "The remaining notes are on the crystal's structure and ground state.", "DFT often gives a metal weak moments that the real one lacks, so this one's may not be real."]}, "run_times": {"this_property": ["r²SCAN single point with electric field gradients, 2 runs (7 atoms, spin-polarised): 63 s (1,125 k-points) and 84 s (1,944 k-points) on 16 vCPUs (AMD EPYC).", "r²SCAN single point (7 atoms, 512 k-points, spin-polarised): 45 s on 16 vCPUs (AMD EPYC).", "Together these used 51 vCPU-minutes."]}}